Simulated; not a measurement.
{"formula": "TiNb2Ir9", "space_group": "P4/mmm", "property": "relaxed structure and formation energy", "method": {"name": "r²SCAN", "program": "dft", "known_error": "On alloys and other crystals with few anions or none in our tests, it missed measured formation enthalpies by 0.05 eV per atom and volumes by 1.5% on average. Its competing phases and elements may have used any of our builds. Put on one zero, their energies agreed within 0.13 meV per atom in nine of ten, but about one magnetic run in fifty ended in another state."}, "notes": ["A learned potential took the relaxation's first steps, and DFT finished it. No distortion of lower symmetry was looked for, except any that an order of spins or orbitals brings, so the crystal may be unstable against one.", "The values with spin–orbit coupling rest on a further run, with no atom moved. All the others leave it out.", "The hull is built from a list of measured and predicted phases of these elements, in the same method. Most of those were relaxed by a learned potential and then loosely by DFT, which in a few left the potential's cell as it was.", "In our tests the cohesive energies of 22 transition metals missed by 0.4 eV per atom on average, and a compound carries its elements' errors in proportion.", "The states at the Fermi level are averaged over about 0.1 eV.", "A label such as Ir1 counts that element's sites, in the structure's order.", "The formation energy is relative to ω-Ti (lower in r²SCAN than its usual form), bcc Nb and fcc Ir.", "Our list of phases has no other structure of this formula, so none was compared."], "structure": {"cell": {"a": 3.883, "c": 11.651}, "sites": [["Ti", "1a", 0, 0, 0], ["Nb", "2g", 0, 0, 0.3304], ["Ir", "1c", 0.5, 0.5, 0], ["Ir", "2e", 0, 0.5, 0.5], ["Ir", "2h", 0.5, 0.5, 0.3328], ["Ir", "4i", 0, 0.5, 0.1654]], "relaxed_in": "r²SCAN", "before_relaxation": {"source": "a calculated one from the Alexandria database", "space_group": "P4/mmm", "cell": {"a": 3.911, "c": 11.728}, "sites": [["Ti", "1a", 0, 0, 0], ["Nb", "2g", 0, 0, 0.3303], ["Ir", "1c", 0.5, 0.5, 0], ["Ir", "2e", 0, 0.5, 0.5], ["Ir", "2h", 0.5, 0.5, 0.3328], ["Ir", "4i", 0, 0.5, 0.1649]]}}, "values": {"formation_energy_eV_per_atom": -0.721, "energy_above_hull_meV_per_atom": 0, "cohesive_energy_eV_per_atom": 7.53, "band_gap_eV": 0.0, "states_at_fermi_level_per_eV_per_atom": 0.42, "unenhanced_sommerfeld_coefficient_mJ_per_K2_per_mol_of_atoms": 0.98, "density_g_per_cm3": 18.56, "volume_Å3_per_atom": 14.64, "magnetic_order": "none", "formation_energy_with_spin_orbit_eV_per_atom": -0.713, "band_gap_with_spin_orbit_eV": 0.0, "states_at_fermi_level_with_spin_orbit_per_eV_per_atom": 0.43, "dimensions_of_bonding": 3, "is_polar": false, "nearest_neighbours_Å": {"Nb–Ir": 2.73, "Ir–Ir": 2.74, "Ti–Ir": 2.74}, "neighbours": {"Ti": "12 Ir (8 at 2.74 and 4 at 2.75 Å) [cuboctahedron]", "Nb": "12 Ir (4 at 2.73, 4 at 2.75 and 4 at 2.77 Å) [cuboctahedron]", "Ir1": "8 Ir at 2.74 Å and 4 Ti at 2.75 Å [cuboctahedron]", "Ir2": "8 Ir at 2.75 Å and 4 Nb at 2.77 Å [cuboctahedron]", "Ir3": "4 Nb at 2.75 Å and 8 Ir at 2.75 Å [cuboctahedron]", "Ir4": "2 Nb at 2.73 Å, 2 Ti at 2.74 Å and 8 Ir (2 at 2.74 and 6 at 2.75 Å) [cuboctahedron]"}, "shortest_distances_of_other_pairs_Å": {"Ti–Nb": 3.85, "Ti–Ti": 3.88, "Nb–Nb": 3.88}, "lowest_mixture_of_other_formulas": [{"formula": "NbIr3", "space_group": "P6_3/mmc", "share_of_atoms": 0.667, "formation_energy_eV_per_atom": -0.687, "structure_is_by_analogy": true}, {"formula": "TiIr3", "space_group": "Pm-3m", "share_of_atoms": 0.333, "formation_energy_eV_per_atom": -0.782, "structure_is_from": "the Materials Project"}], "energy_above_that_mixture_meV_per_atom": -3}, "notes_on_the_results": {"notes": ["The NbIr₃ in the mixture lies 9 meV per atom below a measured form, which is in space group Pm-3m (COD 1538111).", "No lower state came from starting with parallel spins."]}, "run_times": {"relaxation_and_ground_state": ["The learned potential PET-MAD, first guess at the structure, which DFT may not use (12 atoms): 13 s on 4 vCPUs (Intel Xeon).", "r²SCAN single point, 5 runs (12 atoms): from 11 s (50 k-points, spin-polarised) to 23 s (486 k-points) on 4 vCPUs (AMD EPYC), summing to 80 s.", "r²SCAN relaxation (12 atoms, 200 k-points, 4 steps): 9 s on 16 vCPUs (AMD EPYC).", "r²SCAN single point with band energies (12 atoms, 256 k-points, bands at 126 k-points): 10 s on 16 vCPUs (AMD EPYC).", "r²SCAN single point with density of states (12 atoms, 128 k-points, 1,024-point k-mesh for the density of states): 27 s on 4 vCPUs (AMD EPYC).", "r²SCAN+SOC single point with density of states (12 atoms, 128 k-points, 1,024-point k-mesh for the density of states): 26 s on 16 vCPUs (AMD EPYC).", "Together these used 20 vCPU-minutes."]}}